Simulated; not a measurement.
{"formula": "Ba3BAsS7", "space_group": "Pnma", "property": "lattice thermal conductivity", "of": {"temperature_K": 300}, "method": {"name": "the phonons' Boltzmann equation with three-phonon, four-phonon and isotope scattering, and wave-like tunnelling between branches, on forces from r²SCAN+rVV10", "program": "The DFT code, phono3py 4.13 and FourPhonon 1.3, with our own scripts for the force constants", "known_error": "In our test of r²SCAN near 300 K on 7 crystals with such strongly damped phonons, it was typically a factor of 1.4 from the measured value, and mostly too low."}, "notes": ["The crystal is taken as perfectly ordered, and any mixing of its elements on one kind of site, as in a solid solution, would usually lower the conductivity, and greatly if their masses differ widely.", "The conductivity is a mean over directions, for the perfect lattice as it is at 0 K, whether or not that survives to this temperature.", "The force constants were fitted to the forces in 36 randomly displaced supercells, with Born charges found by perturbation theory with r²SCAN.", "The strongest bonds set the cubic forces' share, which says little of a loosely held atom.", "The carriers' medians are weighted by the heat that each mode carries, and that of the free path needn't be the product of the other two. These medians follow whichever modes still carry the heat, so more scattering can raise them.", "Branches are counted from the lowest at each wavevector.", "The phonons' mesh has 105 wavevectors, and a listed mode's share of the heat is that of all its equivalent wavevectors together. The modes nearest Γ also stand for the longer waves that the mesh misses, so their shares, and those of the lowest frequencies, depend on the mesh. The four-phonon rates are sampled at random, so the lifetime and share of a mode that is scattered mostly that way can be far off.", "Tunnelling between branches is in the conductivity, and is left out of the shares of the heat and of the medians.", "An element's sites are numbered in the order in which the structure lists them.", "Wavevectors q are in the reciprocal axes of the conventional cell.", "The remaining notes are on the crystal's structure and ground state.", "The gap in r²SCAN+rVV10 is typically 20 to 30% too narrow, by our tests."], "caution": "Some of these results are doubtful; see the notes after them.", "values": {"conductivity_W_per_m_K": 0.54, "conductivity_by_axis_W_per_m_K": {"a": 0.48, "b": 0.64, "c": 0.49}, "isotopically_pure_conductivity_W_per_m_K": 0.55, "conductivity_in_100_nm_grains_W_per_m_K": 0.49, "conductivity_by_axis_within_one_100_nm_grain_W_per_m_K": {"a": 0.42, "b": 0.61, "c": 0.43}, "frequency_below_which_heat_is_carried_in_100_nm_grains_cm-1": {"50%": 34, "90%": 138}, "percent_of_heat_by_the_lowest_three_branches_in_100_nm_grains": 38, "lattice_thermal_diffusivity_mm2_per_s": 0.38, "isochoric_heat_capacity_MJ_per_m3_K": 1.4, "heat_carriers": {"median_free_path_nm": 9.1, "median_speed_km_per_s": 1.8, "median_lifetime_ps": 4.6, "percent_of_heat_capacity_that_carries_half_the_heat": 0.51}, "frequency_below_which_heat_is_carried_cm-1": {"50%": 33, "90%": 122}, "percent_of_heat_by_frequency_cm-1": {"0 to 20": 16, "20 to 40": 51, "40 to 60": 11, "60 to 80": 5, "80 to 100": 4, "100 to 120": 3, "120 to 140": 2, "140 to 160": 1, "160 to 180": 1, "180 to 200": 1, "over 200": 5}, "percent_of_heat_by_branch": {"1": 11, "2": 18, "3": 11, "4": 10, "5": 17, "6": 1, "7 to 144": 31}, "modes_that_carry_the_most_heat": [{"branch": 5, "at": "q = (0, 0, 1/3)", "equivalent_wavevectors": 2, "frequency_cm-1": 22, "speed_km_per_s": 3.8, "lifetime_ps": 18, "percent_of_heat": 7.0}, {"branch": 3, "at": "q = (1/5, 0, 0)", "equivalent_wavevectors": 2, "frequency_cm-1": 29, "speed_km_per_s": 3.7, "lifetime_ps": 12, "percent_of_heat": 6.4}, {"branch": 2, "at": "q = (1/5, 0, 1/3)", "equivalent_wavevectors": 4, "frequency_cm-1": 18, "speed_km_per_s": 2.0, "lifetime_ps": 17, "percent_of_heat": 4.2}, {"branch": 4, "at": "q = (0, 1/7, 0)", "equivalent_wavevectors": 2, "frequency_cm-1": 31, "speed_km_per_s": 3.9, "lifetime_ps": 6.7, "percent_of_heat": 4.0}, {"branch": 5, "at": "q = (0, 1/7, 1/3)", "equivalent_wavevectors": 4, "frequency_cm-1": 34, "speed_km_per_s": 3.5, "lifetime_ps": 4.8, "percent_of_heat": 3.7}, {"branch": 5, "at": "q = (1/5, 0, 1/3)", "equivalent_wavevectors": 4, "frequency_cm-1": 35, "speed_km_per_s": 3.4, "lifetime_ps": 4.7, "percent_of_heat": 3.6}, {"branch": 2, "at": "q = (1/5, 1/7, 1/3)", "equivalent_wavevectors": 8, "frequency_cm-1": 28, "speed_km_per_s": 2.2, "lifetime_ps": 4.8, "percent_of_heat": 2.5}, {"branch": 2, "at": "q = (1/5, 1/7, 0)", "equivalent_wavevectors": 4, "frequency_cm-1": 26, "speed_km_per_s": 2.3, "lifetime_ps": 7.3, "percent_of_heat": 2.5}], "heat_capacity_weighted_anharmonic_linewidth_percent_of_frequency": 5.4, "cubic_forces_at_classical_thermal_displacements_percent_of_harmonic": 18, "four_phonon_percent_of_heat_carrying_phonons_scattering": 18, "tunnelling_percent_of_conductivity": 38}, "structure": {"cell": {"a": 8.868, "b": 6.652, "c": 21.18}, "sites": [["Ba", "4c", 0.009, 0.25, 0.103], ["Ba", "4c", 0.4085, 0.25, 0.7757], ["Ba", "4c", 0.4882, 0.25, 0.0761], ["B", "4c", 0.2629, 0.25, 0.2279], ["As", "4c", 0.2352, 0.25, 0.9425], ["S", "4c", 0.0807, 0.25, 0.8638], ["S", "4c", 0.2094, 0.25, 0.3113], ["S", "4c", 0.4734, 0.25, 0.9186], ["S", "8d", 0.2103, 0.5136, 0.0007], ["S", "8d", 0.2178, 0.5178, 0.6834]], "relaxed_in": "r²SCAN+rVV10", "starting_structure": "a guess, made by putting other elements into another crystal's structure, and relaxing or resizing it with learned potentials"}, "ground_state": {"method": "r²SCAN+rVV10", "program": "dft", "energy_above_hull_meV_per_atom": 2, "magnetic_order": "none"}, "notes_on_the_results": {"notes": ["The conductivity would be 16% higher without four-phonon scattering, and unchanged in the relaxation-time approximation.", "Our own correction for the longest sound waves, which phono3py's mesh samples poorly, gives 11% of the conductivity.", "The grains' walls are taken to scatter every phonon. The conductivity in grains includes 0.20 W/(m K) of tunnelling, which was calculated again with the walls' scattering added to the modes' widths. The values by axis within one grain include tunnelling.", "Tunnelling isn't calculated again for the mean values without four-phonon scattering and with one isotope of each element, but is held at 0.20 W/(m K).", "By the fitted force constants, the lowest optical mode at Γ is 25 cm⁻¹, moving the atoms mostly along b, with 47% of its kinetic energy on Ba (24% on Ba2 and 12% on Ba1) and 42% on S (13% on S5 and 12% on S2); and the lowest mode of the waves that double the cell, at q = (0, 0, 1/2), is 14 cm⁻¹, moving the atoms mostly along b, with 55% of its kinetic energy on Ba (19% on Ba1 and 18% on Ba2), 33% on S and 10% on As. Under 40 cm⁻¹ the fit can be off by tens of cm⁻¹, and can hide a weak instability. A mode can be low because its atoms are heavy, so these shares needn't show which atom is held most loosely.", "At 300 K its phonons are strongly damped. Heat then also shifts their frequencies, which is left out, and can change the value by a third or more.", "A separate calculation of its harmonic spectrum, by frozen waves, found no imaginary mode at its own wavevectors."]}, "run_times": {"this_property": ["Drawing of randomly displaced supercells: 5 s on 4 vCPUs (AMD EPYC).", "r²SCAN+rVV10 single point, 40 runs: from 15 s (192 atoms, 1 k-point) to 1.9 min (192 atoms, 2 k-points) on 16 vCPUs, summing to 30 min.", "r²SCAN DFPT permittivity and Born charges with their ground state (48 atoms, 12 k-points, further k-points of its own for the field's response): 79 s on 16 vCPUs (AMD EPYC).", "phono3py and FourPhonon, phonon Boltzmann transport with three-phonon scattering and randomly sampled four-phonon processes, after a fit of force constants to given forces (48 atoms, 105 three-phonon q-points): 12 min on 16 vCPUs (AMD EPYC).", "Together these used 11 vCPU-hours."]}}